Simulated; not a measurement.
{"formula": "BN", "space_group": "F-43m", "property": "point defect", "of": {"defect": "P on N's site"}, "method": {"name": "r²SCAN supercell at one k-point, searched from several starting structures in PBEsol, corrected for its size, and set against HSE06's band edges, with the energies of the states that are stable or nearly so from a larger supercell of 280 atoms", "program": "VASP 6.6.1, with our DFT code for the band edges and the permittivity, and pydefect 0.10.1 for the correction", "known_error": "This sort of defect wasn't checked systematically, but donors' levels deeper than 0.1 eV were 0.4 eV from measured ones on average, and anion vacancies' 0.6 eV; formation energies were 0.5 eV off for Schottky and Frenkel pairs, nearly all in halides, and a like calculation of neutral oxygen vacancies was 0.8 eV off; those tests had no larger supercell."}, "notes": ["N₂ is taken as no richer than at 1000 K and 1 bar, and all else is at 0 K.", "An electron that might trap itself beside it wasn't sought. Only the nearest neighbours are listed, so longer bonds may be left out. HSE06 often makes so wide a gap too narrow, by a few tenths of an eV or, in the widest, by over 2 eV, so levels may lie further from one edge or both than is given, and one just inside the true gap may be missed. The edges' error also passes into the formation energies of charged states, and of those with a shallow or localised carrier.", "The remaining notes are on the crystal's structure and ground state.", "The measured crystal that matches it was made under high pressure, and may be only metastable at normal pressure.", "A real form can lie above another if it is made at high pressure or temperature. DFT can also misrank two forms, as r²SCAN puts rutile above anatase, and hcp Co above bcc.", "The gap in r²SCAN is typically 20 to 30% too narrow, by our tests."], "structure": {"cell": {"a": 3.61}, "sites": [["B", "4a", 0, 0, 0], ["N", "4c", 0.25, 0.25, 0.25]], "relaxed_in": "r²SCAN", "starting_structure": "a measured one from the Crystallography Open Database"}, "values": {"host_band_gap_eV": 5.8, "stable_charges": null, "transition_levels": [{"charges": "+1/0", "above_valence_band_eV": null, "below_conduction_band_eV": null}], "formation_energy_with_fermi_level_at_valence_band_top_eV": {"+1": null, "0": 5.5}, "formation_energy_with_fermi_level_in_mid_gap_eV": 5.5, "growth_for_these_energies": {"favours_the_defect": "most", "chemical_potentials_from_elements_at_0_K_eV": {"P": 0.0, "N": -1.67}, "in_equilibrium_with": ["solid BP from the Materials Project"]}, "unpaired_electrons": {"+1": 1, "0": 0}}, "ground_state": {"method": "r²SCAN", "program": "our DFT code", "energy_above_hull_meV_per_atom": 59, "magnetic_order": "none"}, "notes_on_the_results": {"notes": ["Charges from +4 to −2 were calculated, in a supercell of 128 atoms whose images lie 10.2 Å apart. There, at one mean-value k-point, away from Γ, VASP relaxed 20 defect structures with PBEsol, and then, with r²SCAN, the best at each charge that the defect held. A relaxation stops, often at its first step in the second functional, once it is predicted to gain under 4 meV more in the first or 8 meV in the second, and that gain is counted. One that runs out of steps may have up to 50 meV left. The size correction (after Kumagai and Oba) uses a static permittivity of 6.9.", "Aligned by the mean electrostatic potential, HSE06's valence-band top lies 0.70 eV below r²SCAN's, and its conduction-band bottom 0.12 eV above r²SCAN's, whose gap is 4.98 eV with the supercell's settings. Unless it is said below, a deep level stays put while those edges move, so its depth changes by that edge's shift.", "With r²SCAN, VASP also relaxed the states that are stable or nearly so in a larger supercell, of 280 atoms whose images lie 13.0 Å apart, and corrected them likewise. That changed their energies by 0.00 eV at +1, +0.05 eV at +1 with the hole trapped and −0.13 eV at 0. The results include those changes, while the structures, the relaxation that follows a capture and the energy of any state that wasn't run there are the first cell's. Counting from the valence-band top, the first cell alone gave (+1/0) at 0.85 eV. Not all of that is settled. A still larger cell might move (+1/0) and the formation energy by up to as much again, either way.", "Not every state passed its checks in the larger supercell: at a charge of +2, a carrier that was held in the first cell didn't stay localised there. So that cell gives no settled energy at a charge of +2. Any figure for that charge is only rough, and takes its change from the nearest states that passed, as 0.00 eV at +2.", "At a charge of 0, it has 4 B at 1.75 Å, where N had 4 B at 1.56 Å. At a charge of +1, with one unpaired electron and 35% of the atoms' spin on one P and two N, it has 4 B at 1.75 to 1.81 Å, where N had 4 B at 1.56 Å.", "The following capture's numbers are only for information, and aren't settled, since the energy of one of its two charges isn't. At a charge of +1 the defect can capture an electron from the conduction-band bottom, which frees 5.08 eV. The atoms then move, by 0.4 amu^½ Å in mass-weighted distance, and give 0.44 eV to phonons, so the emission peaks at 4.64 eV. Of that relaxation, 0.16 eV is the correction for the cell's size, mostly for the ions' polarisation beyond it. The motion and its forces are only those within the cell. By the forces that set off that motion, the phonons' mean energy is 139 meV. That makes the band 0.58 eV wide at half its height in the cold, and 0.58 eV at 300 K. The classical barrier to capture and the Huang–Rhys factor are too sensitive to the small forces that were left on the initial structure to be given. Any error in HSE06's gap passes into these energies. Stiff modes rule the phonons' mean energy, so a Huang–Rhys factor made from it would be a lower bound. In our tests in GaN, this method's emission peaks were 0.15 to 0.9 eV too low.", "This method gives each carrier all of its band edge's move from r²SCAN to HSE06, or none of it, though a carrier may really take a part. Carriers that several atoms near the defect share, or that spread widely only in the larger supercell, are given none, which may leave the calculated state too low at a charge of +4, +3, +2 and +1. Carriers in a wide orbital are given all of it, which raises the calculated state by 1.4 eV at a charge of +4 and 0.7 eV at +3, and may be too much. So the energy at a charge of +4, +3, +2 or +1 turns on that, and isn't settled. That leaves the list of stable charges and the level (+1/0) unsettled.", "These numbers aren't settled, and are only for information. The charges that came out stable are +1 and 0. With the Fermi level at the valence-band top, the formation energy came out at 7.99 eV at a charge of +4, 6.41 eV at +3, 4.86 eV at +2 and 4.78 eV at +1. Counted from the valence-band top, the runs put the level (+1/0) at 0.72 eV.", "The remaining notes are on the crystal's structure and ground state.", "The crystal lies 59 meV per atom above another structure of this formula, a measured one (COD 9008997) in space group P6_3/mmc, whose strongest bonds, judged by their lengths, form layers."]}, "run_times": {"this_property": ["Our DFT code, r²SCAN single point (2 atoms, 9×9×9 k-mesh): 5 s on 4 vCPUs (AMD EPYC).", "Our DFT code, HSE06 single point with band energies (2 atoms, 432 k-points, bands at 1 k-point): 8 s on 16 vCPUs (AMD EPYC).", "Our DFT code, r²SCAN single point with band energies (2 atoms, 11×11×11 k-mesh, bands at 4 k-points): 2 s on 4 vCPUs (Intel Xeon 6975P-C).", "Our DFT code, r²SCAN DFPT Γ-point phonons, permittivity and Born charges with their ground state (2 atoms, 9×9×9 k-mesh, 9×9×9 k-mesh for the density and further k-points of its own for the field's response): 5 s on 4 vCPUs (Intel Xeon 6975P-C).", "pydefect, finite-size charge corrections, 30 runs: 2 to 4 s each on 4 vCPUs, summing to 72 s.", "Its runs, timed or not, include those on the perfect crystal, and any on an element, but not those behind its hull of competing phases."]}}